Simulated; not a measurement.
{"formula": "RbLiNpBr5", "space_group": "C2/c", "property": "relaxed structure and formation energy", "method": {"name": "r²SCAN+rVV10", "program": "dft", "known_error": "On compounds of Pa to Cm in our tests, with or without rVV10, it missed over 50 measured formation enthalpies by 0.07 to 0.08 eV per atom and 147 volumes by 2.2% on average."}, "notes": ["A learned potential took the relaxation's first steps, and DFT finished it. No distortion of lower symmetry was looked for, except any that an order of spins or orbitals brings, so the crystal may be unstable against one.", "The values with spin–orbit coupling rest on a further run, with no atom moved and the spins started along c. All the others leave it out. With Pa to Cm we haven't tested the coupling's effect on the formation energy against measurement, and it can differ much between functionals and between programs.", "The hull is built from a list of measured and predicted phases of these elements, in the same method. Most of those were relaxed by a learned potential and then loosely by DFT, which in a few left the potential's cell as it was.", "In our tests the cohesive energies of Th to Cm missed by up to 1 eV per atom.", "A label such as Br1 counts that element's sites, in the structure's order.", "The formation energy is relative to bcc Rb, bcc Li, α-Np and solid Br₂.", "Our list of phases has no other structure of this formula, so none was compared.", "A partly filled 5f shell has several states in r²SCAN, and a calculation can end in one that is up to 0.1 eV per atom above the lowest, with another gap and another ranking of the magnetic orders.", "The moments on neptunium are the spins alone, without the orbital moment, which opposes the spin and is usually as large or larger. The real moments on neptunium, and their order, may be quite different, or they may vanish.", "Neptunium has no stable isotope, so this crystal is radioactive.", "With spin–orbit coupling a gap in r²SCAN+rVV10 is usually too narrow, so it needn't be nearer the real one than the gap without.", "r²SCAN+rVV10 can choose the wrong magnetic order, or give one to a crystal that really has none."], "caution": "Some of these results are doubtful; see the notes after them.", "structure": {"cell": {"a": 9.115, "b": 12.79, "c": 10.302, "beta": 109.98}, "sites": [["Rb", "4e", 0, 0.3653, 0.25], ["Li", "4e", 0, 0.6877, 0.25], ["Np", "4a", 0, 0, 0], ["Br", "4e", 0, 0.1012, 0.25], ["Br", "8f", 0.1217, 0.2, 0.617], ["Br", "8f", 0.1845, 0.4242, 0.9465]], "relaxed_in": "r²SCAN+rVV10", "before_relaxation": {"source": "a calculated one from the Alexandria database", "space_group": "C2/c", "cell": {"a": 9.54, "b": 13.021, "c": 10.776, "beta": 112.99}, "sites": [["Rb", "4e", 0, 0.351, 0.25], ["Li", "4e", 0, 0.6929, 0.25], ["Np", "4a", 0, 0, 0], ["Br", "4e", 0, 0.0843, 0.25], ["Br", "8f", 0.1088, 0.2017, 0.6085], ["Br", "8f", 0.1906, 0.43, 0.9247]]}}, "values": {"formation_energy_eV_per_atom": -1.862, "energy_above_hull_meV_per_atom": 71, "cohesive_energy_eV_per_atom": 3.71, "band_gap_eV": 1.9, "gap_is_direct": false, "least_direct_gap_eV": 1.91, "density_g_per_cm3": 4.29, "volume_Å3_per_atom": 35.27, "magnetic_order": "antiferromagnetic", "kind_of_order_is_decided_in_this_method": false, "net_moment_μB_per_formula_unit": 0.0, "formation_energy_with_spin_orbit_eV_per_atom": -1.829, "band_gap_with_spin_orbit_eV": 1.75, "dimensions_of_bonding": 3, "is_polar": false, "nearest_neighbours_Å": {"Li–Br": 2.49, "Np–Br": 2.88, "Rb–Br": 3.35}, "neighbours": {"Rb": "9 Br (5 at 3.35 to 3.44 and 4 at 4.09 to 4.14 Å) and 1 Li at 4.12 Å", "Li": "4 Br (2 at 2.49 and 2 at 2.58 Å) [LiBr₄ tetrahedron, angles 100 to 117°]", "Np": "6 Br (4 at 2.88 and 2 at 2.90 Å) [NpBr₆ octahedron, angles 82 to 98°]", "Br1": "2 Np at 2.88 Å (127° apart) and 1 Rb at 3.38 Å", "Br2": "1 Li at 2.49 Å, 1 Np at 2.88 Å and 2 Rb at 3.35 and 4.14 Å", "Br3": "1 Li at 2.58 Å, 1 Np at 2.90 Å and 2 Rb at 3.44 and 4.09 Å"}, "lowest_mixture_of_other_formulas": [{"formula": "Rb2NpBr5", "space_group": "Pnma", "share_of_atoms": 0.5, "formation_energy_eV_per_atom": -2.021, "structure_is_by_analogy": true}, {"formula": "LiBr", "space_group": "Fm-3m", "share_of_atoms": 0.25, "formation_energy_eV_per_atom": -1.736, "structure_is_from": "the Materials Project"}, {"formula": "NpBr3", "space_group": "P6_3/m", "share_of_atoms": 0.25, "formation_energy_eV_per_atom": -1.952, "structure_is_from": "the Materials Project"}], "energy_above_that_mixture_meV_per_atom": 71}, "notes_on_the_results": {"notes": ["The lowest orders that were compared lie within 1 meV per magnetic atom of each other, so in this method the crystal would order only below about 10 K, if at all, unless other pairs of spins couple more strongly.", "Through its 4 Br, Li shares corners with 4 Np. Through its 6 Br, Np shares corners with 4 Li and 2 Np (Np–Br–Np 127°). That count leaves out Rb.", "The magnetic order is undecided, since the lowest states are too close to rank with confidence.", "The gap depends on the order: in r²SCAN+rVV10 and on the same k-points, another state, with a net moment of 4.0 μB per formula unit, has a gap that is 0.10 eV narrower.", "The band gap is indirect, from Γ to the zone-boundary point k = (0.5, 0.5, −0.5). The least direct gap lies at the zone-boundary point k = (0, 0, 0.5). r²SCAN puts the filled 5f levels of neptunium too high and the empty ones too low, so the real gap may be much wider than r²SCAN's, as it was by 1.5 to 2 eV in our tests of three dioxides. Here k is in the reciprocal axes of the conventional cell."]}, "run_times": {"relaxation_and_ground_state": ["The learned potential PET-OMat, first guess at the structure, which DFT may not use (16 atoms): 9 s on 4 vCPUs (AMD EPYC).", "r²SCAN+rVV10 single point, 10 runs (spin-polarised): from 82 s (16 atoms, 18 k-points, light settings) to 14 min (32 atoms, 12 k-points, light settings) on 16 vCPUs (Intel Xeon), summing to 49 min.", "r²SCAN+rVV10 single point (16 atoms, 16 k-points, spin-polarised, light settings): 7.5 min on 4 vCPUs (Intel Xeon).", "r²SCAN+rVV10 relaxation, with its SCF unconverged, 3 runs (16 atoms, spin-polarised): from 2.9 min (18 k-points) to 7.3 min (84 k-points) on 16 vCPUs (Intel Xeon), summing to 17 min.", "r²SCAN+rVV10 relaxation (16 atoms, 18 k-points, spin-polarised, 16 steps): 26 min on 16 vCPUs (Intel Xeon).", "r²SCAN+rVV10 relaxation, 2 runs (16 atoms, 84 k-points, spin-polarised, 2 steps): 6.2 to 9.4 min each on 32 vCPUs (Intel Xeon).", "r²SCAN+rVV10 single point, with its SCF unconverged, 2 runs (spin-polarised, light settings): 2.5 min (16 atoms, 18 k-points) and 5.0 min (32 atoms, 12 k-points) on 16 vCPUs (Intel Xeon).", "r²SCAN+rVV10 single point with band energies, 3 runs (16 atoms, spin-polarised): from 4.1 min (12 k-points, bands at 17 k-points) to 11 min (84 k-points, bands at 76 k-points) on 16 vCPUs (Intel Xeon), summing to 25 min.", "r²SCAN+rVV10+SOC single point with band energies, 2 runs (16 atoms, 12 k-points): 7.2 min (bands at 17 k-points) and 24 min (with a search for the band edges over many further k-points) on 16 vCPUs (Intel Xeon).", "Together these used 50 vCPU-hours."]}}